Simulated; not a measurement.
{"formula": "CsPdScCl6", "space_group": "P312", "property": "effective masses", "method": {"name": "r²SCAN+rVV10 without spin–orbit coupling or phonons, as the bare bands' conductivity masses, averaged over each edge's carriers at 300 K", "program": "The DFT code and BoltzTraP2 26.3.1"}, "notes": ["A carrier's mass is the harmonic mean over directions.", "The distance to the next band is the least at one k-point, among the states within 0.1 eV of the edge.", "A density-of-states mass is that of one band with both spins which would hold as many carriers.", "The moments are held in their order, which a real crystal may have lost at 300 K. Another order, even of nearly the same energy, can halve or double a heavy mass.", "Values are capped at 50 mₑ. A heavier mass is only rough, and the interpolation's noise can make it far too light.", "Coordinates of k are in the reciprocal axes of the conventional cell.", "The remaining notes are on the crystal's structure and ground state.", "Without a U, the gap in r²SCAN+rVV10 of a compound with moments on an open d shell can be several times too narrow.", "r²SCAN+rVV10 can choose the wrong magnetic order, or give one to a crystal that really has none."], "caution": "Some of these results are doubtful; see the notes after them.", "values": {"electron_mass_mₑ": 12, "electron_masses_by_direction_mₑ": {"in the ab plane": 8.6, "along c": "over 50"}, "electron_density_of_states_mass_mₑ": 8.8, "effective_density_of_conduction_states_at_300_K_per_cm3": 6.5e+20, "conduction_bottom_at": "near k = (0.67, −0.33, 0.1)", "distance_to_the_next_conduction_band_of_its_spin_eV": 0.01, "distance_to_the_conduction_bottom_of_the_other_spin_eV": 1.72, "hole_mass_mₑ": 11, "hole_masses_by_direction_mₑ": {"in the ab plane": 8.8, "along c": 19}, "hole_density_of_states_mass_mₑ": 8.8, "effective_density_of_valence_states_at_300_K_per_cm3": 6.5e+20, "valence_top_at": "near k = (0.33, 0.33, 0.25)", "distance_to_the_next_valence_band_of_its_spin_eV": 0.0, "distance_to_the_valence_top_of_the_other_spin_eV": 0.76}, "structure": {"cell": {"a": 6.436, "c": 7.857}, "sites": [["Cs", "1a", 0, 0, 0], ["Pd", "1d", "1/3", "2/3", 0.5], ["Sc", "1f", "2/3", "1/3", 0.5], ["Cl", "6l", 0.3653, 0.0038, 0.6829]], "relaxed_in": "r²SCAN+rVV10", "starting_structure": "a calculated one from the Alexandria database"}, "ground_state": {"method": "r²SCAN+rVV10", "program": "dft", "energy_above_hull_meV_per_atom": 77, "magnetic_order": "ferromagnetic", "kind_of_order_is_decided_in_this_method": false}, "notes_on_the_results": {"notes": ["Electrons, whose edge lies at a point near k = (0.67, −0.33, 0.1): 8.58 mₑ in the ab plane and 60 along c, with a harmonic mean of 12.0. Their density-of-states mass, that of one band with both spins which would hold as many carriers as all their valleys do, is 8.78 mₑ. At the edge's own wavevector, the next band of its spin lies 0.14 eV higher. Among the states within 0.1 eV of the edge, that vertical distance falls to about 0.01 eV. The other spin's edge lies about 1.72 eV higher.", "The gap of these bands, 1.45 eV, is well under HSE06's, 2.64, so their edges may be other states than the real ones, or have other shapes.", "The remaining notes are on the crystal's structure and ground state.", "The magnetic order is undecided, since the lowest states are too close to rank with confidence."], "on_the_method": {"known_error": "We have no test on magnets or on bands as narrow as its electrons' and holes', whose masses depend strongly on the functional, and whose real carriers often hop as small polarons."}}, "run_times": {"this_property": ["r²SCAN+rVV10 single point with band energies, 6 runs (9 atoms, 192 k-points, spin-polarised): from 9 s (bands at 33 k-points) to 23 s (bands at 320 k-points) on 16 vCPUs (AMD EPYC), summing to 89 s.", "BoltzTraP2, band interpolation and Boltzmann transport (9 atoms, 4 bands, 202 irreducible k-points): 5 s on 4 vCPUs (AMD EPYC).", "Together these used 24 vCPU-minutes."]}}